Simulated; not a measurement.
{"formula": "Ba3Gd2P4S16", "space_group": "Pbcn", "property": "relaxed structure and ground state", "method": {"name": "r²SCAN", "program": "VASP 6.6.1", "in_general": "The crystal is relaxed with density functional theory in VASP, a plane-wave PAW code, using r²SCAN, a meta-GGA functional, with spin. DFT starts from a learned potential's guess (PET-MAD or PET-OMat) where that lies near the starting structure, and from the starting structure too where the guess goes far. A few collinear magnetic orders are tried wherever a moment survives, and the relaxation keeps the starting symmetry unless such an order lowers it. All this is at 0 K, for perfectly ordered crystals, without zero-point energy, spin–orbit coupling, a Hubbard U or long-range dispersion forces. VASP gives the energies, forces and stresses, and our own optimiser moves the atoms and the cell, with the stress corrected for the finite cutoff."}, "values": {"volume_Å3_per_atom": 25.56, "density_g_per_cm3": 3.54, "formation_energy_eV_per_atom": -1.38, "cohesive_energy_eV_per_atom": 4.36, "band_gap_eV": 2.45, "least_direct_gap_eV": 2.45, "magnetic_order": "antiferromagnetic", "net_spin_moment_μB_per_formula_unit": 0.0, "largest_atomic_spin_moment_μB": 6.98}, "structure": {"cell": {"a": 19.315, "b": 10.366, "c": 12.767}, "sites": [["Ba", "4c", 0, 0.1188, 0.25], ["Ba", "8d", 0.2277, 0.2115, 0.6086], ["Gd", "8d", 0.0738, 0.371, 0.8877], ["P", "8d", 0.1032, 0.4959, 0.1399], ["P", "8d", 0.1309, 0.0606, 0.9521], ["S", "8d", 0.0174, 0.3885, 0.1004], ["S", "8d", 0.0324, 0.1172, 0.9145], ["S", "8d", 0.0694, 0.32, 0.6684], ["S", "8d", 0.1462, 0.0682, 0.1119], ["S", "8d", 0.1495, 0.1172, 0.3957], ["S", "8d", 0.1523, 0.4339, 0.2685], ["S", "8d", 0.1682, 0.4945, 0.5155], ["S", "8d", 0.1923, 0.2046, 0.8876]], "relaxed_in": "r²SCAN", "starting_structure": "a measured one from the Crystallography Open Database", "before_relaxation": {"space_group": "Pbcn", "cell": {"a": 19.127, "b": 10.28, "c": 12.648}, "sites": [["Ba", "4c", 0, 0.1196, 0.25], ["Ba", "8d", 0.2279, 0.2108, 0.6111], ["Gd", "8d", 0.0737, 0.3714, 0.8871], ["P", "8d", 0.1032, 0.4957, 0.1396], ["P", "8d", 0.131, 0.0597, 0.9517], ["S", "8d", 0.0167, 0.3871, 0.1005], ["S", "8d", 0.032, 0.1165, 0.9139], ["S", "8d", 0.0699, 0.3188, 0.6674], ["S", "8d", 0.1464, 0.0685, 0.1126], ["S", "8d", 0.1505, 0.1185, 0.3946], ["S", "8d", 0.1529, 0.4325, 0.2688], ["S", "8d", 0.1688, 0.4931, 0.5148], ["S", "8d", 0.193, 0.205, 0.8859]]}}, "measured": ["The calculation began from the structure of COD 4000672 (Klawitter et al., Chemistry of Materials, 2005, doi:10.1021/cm051860n)."], "notes_on_the_results": {"notes": ["Relaxed Ba₃Gd₂P₄S₁₆: space group Pbcn, 100 atoms in the primitive cell, 25.56 Å³ per atom, 3.54 g/cm³", "Neighbours: Ba1 has 8 S at 3.28 to 3.44 Å [distorted BaS₈ cube]. Ba2 has 9 S at 3.24 to 3.63 Å. Gd has 8 S at 2.77 to 3.06 Å. P1 and P2 have 4 S at 2.00 to 2.08 Å. S1 and S3 have 1 P at 2.05 to 2.06 Å, 2 Gd at 2.85 to 3.06 Å and 1 Ba at 3.35 to 3.40 Å. S2 and S6 have 1 P at 2.00 to 2.05 Å, 1 Gd at 2.77 to 2.95 Å and 1 Ba at 3.28 to 3.44 Å. S4 has 1 P at 2.06 Å and 3 Ba (1 at 3.30, 1 at 3.34 and 1 at 3.37 Å). S5 has 1 P at 2.01 Å and 2 Ba at 3.26 and 3.44 Å. S7 and S8 have 1 P at 2.03 to 2.08 Å, 1 Gd at 2.82 to 2.86 Å and 2 Ba at 3.24 to 3.63 Å. The shortest Ba–P distance is 3.89 Å.", "Formation energy: −1.380 eV per atom, from bcc Ba (space group Im-3m), ferromagnetic hcp Gd (space group P6_3/mmc), black P (space group Cmce; measured enthalpies usually start from red P or else from white P, which lies higher) and orthorhombic S₈ (space group Fddd).", "Magnetism: undecided, since the lowest states are too close to rank with confidence. One has a net moment of 14.0 μB per formula unit, and the results here are for another, which is antiferromagnetic, with no net moment. Spins are parallel out to 4.53 Å, and opposed in all of the Gd–Gd pairs at 4.85 Å and in all at 6.92 Å. The spins form alternating (010) layers, 2.5 to 2.7 Å apart. The moments within atomic spheres, whose radii are about 0.4 of each atom's shortest bond and so grow with it, are Gd ±6.98 μB. A doubled cell would be over our limit of 80 atoms, so spins that are one cell apart were parallel in every start.", "This is the lowest state found from five collinear starts. On the structure relaxed from parallel spins, rougher runs with fewer k-points give the states these energies in meV per Gd, by the share of Gd–Gd pairs that are opposed: this order (none at 4.53 Å, all at 4.85 Å and none at 8.55 Å), −0.2; none at 4.53 Å, all at 4.85 Å and all at 8.55 Å, −0.2; parallel, 0; all at 4.53 Å, none at 4.85 Å and none at 8.55 Å, +0.1. With the full k-points, and relaxed only where that promised a gain, this state lies 0.2 meV per Gd below parallel spins. Relaxing this order promised next to no gain, so its structure is the one to which the parallel start relaxed. In the rougher runs, an opposed order at +0.2 meV per Gd has a gap in r²SCAN that is 0.05 eV wider than parallel spins'. The list leaves out further states, from +0.2 up.", "Band gap (r²SCAN): 2.45 eV, direct, at Γ. The conduction bands are as low at the zone-boundary point k = (0, 0.5, 0), to within 0.01 eV. Here k is in the reciprocal axes of the conventional cell."]}, "run_times": {"this_calculation": ["The learned potential PET-OMat, first guess at the structure, which DFT may not use (100 atoms): 11 s on 4 vCPUs (AMD EPYC).", "VASP, r²SCAN single point, 6 runs (100 atoms, 4 k-points, spin-polarised, light settings): 47 to 95 min each on 16 vCPUs, summing to 7.1 h.", "VASP, r²SCAN single point, 2 runs (100 atoms, 12 k-points, spin-polarised): 2.0 to 2.9 h each on 32 vCPUs (AMD EPYC).", "The learned potential PET-OMat, finite-difference Hessian to precondition DFT's relaxation (100 atoms): 20 s on 4 vCPUs (AMD EPYC).", "VASP, r²SCAN relaxation (100 atoms, 4 k-points, spin-polarised, 3 steps): 4.5 h on 32 vCPUs (AMD EPYC).", "VASP, r²SCAN single point with band energies (100 atoms, 12 k-points, bands at 29 k-points, spin-polarised): 8.5 h on 32 vCPUs (AMD EPYC).", "Together these used 684 vCPU-hours."]}}